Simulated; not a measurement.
{"formula": "C34H28N4", "space_group": "C2/m", "property": "spin–orbit splittings at the band edges", "method": {"name": "r²SCAN with spin–orbit coupling", "program": "dft", "known_error": "In our tests on 11 semiconductors with no atom heavier than tellurium, r²SCAN's split-off energies were typically 5% under the measured ones (in Carrier and Wei, arXiv:cond-mat/0403409), while its gaps are usually too narrow, and its spin splittings have had only one test against measurement (Sakano et al., arXiv:1205.3005)."}, "notes": ["The bands, and so the gap, were made self-consistent with spin–orbit coupling, with no atom moved.", "The crystal has an inversion, which with time reversal keeps every level twofold, so no band's spins are split.", "Coordinates of k are in the reciprocal axes of the conventional cell."], "caution": "The crystal's structure or ground state is in some doubt; see the notes after the results.", "values": {"r²SCAN_gap_without_the_coupling_eV": 1.02, "r²SCAN_gap_with_the_coupling_eV": 1.02, "valence_top_at": "zone-boundary point k = (1, 0, −0.5)", "conduction_bottom_at": "near k = (1, 0.22, 0)", "valence_spin_splitting_meV": 0, "valence_spin_splitting_coefficient_α_eV_Å": 0, "conduction_spin_splitting_meV": 0, "conduction_spin_splitting_coefficient_α_eV_Å": 0}, "structure": {"cell": {"a": 19.149, "b": 6.62, "c": 12.588, "beta": 127.31}, "sites": [["C", "4i", 0.0144, 0, 0.4031], ["C", "4i", 0.0708, 0, 0.6355], ["C", "4i", 0.0854, 0, 0.5383], ["C", "4i", 0.1245, 0, 0.2457], ["C", "4i", 0.1431, 0, 0.7736], ["C", "4i", 0.1679, 0, 0.1761], ["C", "4i", 0.1725, 0, 0.5781], ["C", "4i", 0.268, 0, 0.2763], ["C", "4i", 0.312, 0, 0.4141], ["C", "4i", 0.3177, 0, 0.2288], ["C", "4i", 0.4039, 0, 0.5048], ["C", "4i", 0.4094, 0, 0.315], ["C", "4i", 0.4497, 0, 0.6465], ["C", "4i", 0.4536, 0, 0.4553], ["C", "4i", 0.4609, 0, 0.2672], ["C", "8j", 0.138, 0.8105, 0.0879], ["H", "4i", 0.0254, 0, 0.3285], ["H", "4i", 0.0532, 0, 0.1699], ["H", "4i", 0.2759, 0, 0.4548], ["H", "4i", 0.2852, 0, 0.1222], ["H", "4i", 0.411, 0, 0.6833], ["H", "4i", 0.4266, 0, 0.16], ["H", "8j", 0.0664, 0.1895, 0.0141], ["H", "8j", 0.1426, 0.1343, 0.308], ["H", "8j", 0.1573, 0.3262, 0.1482], ["H", "8j", 0.1663, 0.1957, 0.0345], ["N", "4i", 0.2018, 0, 0.8858], ["N", "4i", 0.2435, 0, 0.6113]], "relaxed_in": "r²SCAN+rVV10", "starting_structure": "a measured one from the Crystallography Open Database"}, "ground_state": {"method": "r²SCAN+rVV10", "program": "dft", "energy_above_hull_meV_per_atom": 189, "magnetic_order": "none"}, "notes_on_the_results": {"notes": ["Without the coupling, neither edge is a threefold level that lies clear of the other bands, so no split-off energy is given.", "The remaining notes are on the crystal's structure and ground state.", "Its volume ends 6% smaller than in the measured structure from which it began. The calculation leaves out thermal and zero-point expansion.", "In our tests on crystals of molecules, so narrow a gap in r²SCAN+rVV10 was typically 25 to 40% narrower than HSE06's, which may itself be too narrow."]}, "run_times": {"this_property": ["r²SCAN single point, 2 runs (66 atoms): 10 s (24 k-points) and 11 s (72 k-points) on 16 vCPUs.", "r²SCAN single point with band energies, 2 runs (66 atoms, 24 k-points): 16 s (bands at 30 k-points) and 34 s (bands at 63 k-points) on 16 vCPUs (AMD EPYC).", "r²SCAN+SOC single point with band energies (66 atoms, 24 k-points, with a search for the band edges over many further k-points): 21 s on 16 vCPUs (AMD EPYC).", "Together these used 25 vCPU-minutes."]}}